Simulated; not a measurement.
{"formula": "Nb4NiSi", "space_group": "P4/mcc", "property": "shifts of the vibrations at Γ with pressure", "method": {"name": "harmonic modes at Γ, from force constants by perturbation theory in r²SCAN, in cells with 2% less and more volume, with the shape and atoms relaxed", "program": "The DFT code, with our own scripts for the modes and their slopes", "known_error": "In our only test on a metal, Sb, the slope was nearly twice the measured one, while in 14 insulators without moments, half of 62 measured slopes, all under 10 cm⁻¹ per GPa, were met within 0.4."}, "notes": ["A Grüneisen parameter is −d ln ν/d ln V, and a slope is that times the frequency over the bulk modulus, both at zero pressure and 0 K.", "In our tests, two codes' Grüneisen parameters differed by up to 0.15 for lines above 170 cm⁻¹, and mostly by up to 0.4 for those from 90 to 150, and none under 90 was compared. For a line near 90 cm⁻¹ that pressure softens fast, they were −5.9 and −4.4.", "In our tests on 20 non-magnetic metals in r²SCAN, 1.5 times the k-points along each axis changed the highest line's Grüneisen parameter by 3% or less in 18, and by 10 and 14% in the other two.", "The k-points can move a metal's low modes far: in our tests a denser mesh raised one by half in one metal, and made a large imaginary one real in another.", "The remaining notes are on the crystal's structure and ground state.", "A real form can lie above another if it is made at high pressure or temperature. DFT can also misrank two forms, as r²SCAN puts rutile above anatase, and hcp Co above bcc."], "caution": "Some of these results are doubtful; see the notes after them.", "values": {"highest_mode_slope_cm-1_per_GPa": 3.9, "highest_mode_gruneisen_parameter": 1.75, "least_gruneisen_parameter_of_modes_from_50_cm-1": 0.8, "modes": [{"frequency_cm-1": 118, "symmetry": "Eg", "allowed_in": "Raman", "gruneisen_parameter": 1.7, "slope_cm-1_per_GPa": 1.0, "kinetic_energy_and_motion": "Nb 97%"}, {"frequency_cm-1": 135, "symmetry": "Eu", "allowed_in": "infrared", "gruneisen_parameter": 1.8, "slope_cm-1_per_GPa": 1.2, "kinetic_energy_and_motion": "Nb 93%"}, {"frequency_cm-1": 141, "symmetry": "A2g", "allowed_in": "neither Raman nor infrared", "gruneisen_parameter": 0.9, "slope_cm-1_per_GPa": 0.6, "kinetic_energy_and_motion": "Nb 98%"}, {"frequency_cm-1": 153, "symmetry": "Eu", "allowed_in": "infrared", "gruneisen_parameter": 0.8, "slope_cm-1_per_GPa": 0.6, "kinetic_energy_and_motion": "Nb 93%"}, {"frequency_cm-1": 159, "symmetry": "Eg", "allowed_in": "Raman", "gruneisen_parameter": 1.3, "slope_cm-1_per_GPa": 1.1, "kinetic_energy_and_motion": "Nb 88%"}, {"frequency_cm-1": 161, "symmetry": "B1u", "allowed_in": "neither Raman nor infrared", "gruneisen_parameter": 2.5, "slope_cm-1_per_GPa": 2.0, "kinetic_energy_and_motion": "Nb 100%"}, {"frequency_cm-1": 169, "symmetry": "B2u", "allowed_in": "neither Raman nor infrared", "gruneisen_parameter": 1.5, "slope_cm-1_per_GPa": 1.3, "kinetic_energy_and_motion": "Nb 100%"}, {"frequency_cm-1": 171, "symmetry": "Eu", "allowed_in": "infrared", "gruneisen_parameter": 1.72, "slope_cm-1_per_GPa": 1.5, "kinetic_energy_and_motion": "Nb 90%"}, {"frequency_cm-1": 175, "symmetry": "B2g", "allowed_in": "Raman", "gruneisen_parameter": 1.82, "slope_cm-1_per_GPa": 1.6, "kinetic_energy_and_motion": "Nb 100%"}, {"frequency_cm-1": 176, "symmetry": "A2g", "allowed_in": "neither Raman nor infrared", "gruneisen_parameter": 1.08, "slope_cm-1_per_GPa": 0.9, "kinetic_energy_and_motion": "Nb 92%"}, {"frequency_cm-1": 186, "symmetry": "A2u", "allowed_in": "infrared", "gruneisen_parameter": 1.14, "slope_cm-1_per_GPa": 1.1, "kinetic_energy_and_motion": "Ni 87%"}, {"frequency_cm-1": 192, "symmetry": "B1g", "allowed_in": "Raman", "gruneisen_parameter": 1.81, "slope_cm-1_per_GPa": 1.8, "kinetic_energy_and_motion": "Nb 100%"}, {"frequency_cm-1": 193, "symmetry": "A1g", "allowed_in": "Raman", "gruneisen_parameter": 2.02, "slope_cm-1_per_GPa": 2.0, "kinetic_energy_and_motion": "Nb 100%"}, {"frequency_cm-1": 200, "symmetry": "A1u", "allowed_in": "neither Raman nor infrared", "gruneisen_parameter": 2.58, "slope_cm-1_per_GPa": 2.6, "kinetic_energy_and_motion": "Nb 100%"}, {"frequency_cm-1": 210, "symmetry": "B2g", "allowed_in": "Raman", "gruneisen_parameter": 1.6, "slope_cm-1_per_GPa": 1.7, "kinetic_energy_and_motion": "Nb 100%"}, {"frequency_cm-1": 221, "symmetry": "B1g", "allowed_in": "Raman", "gruneisen_parameter": 1.71, "slope_cm-1_per_GPa": 1.9, "kinetic_energy_and_motion": "Nb 100%"}, {"frequency_cm-1": 226, "symmetry": "A1g", "allowed_in": "Raman", "gruneisen_parameter": 1.58, "slope_cm-1_per_GPa": 1.8, "kinetic_energy_and_motion": "Nb 100%"}, {"frequency_cm-1": 234, "symmetry": "Eg", "allowed_in": "Raman", "gruneisen_parameter": 1.74, "slope_cm-1_per_GPa": 2.0, "kinetic_energy_and_motion": "Ni 90%"}, {"frequency_cm-1": 264, "symmetry": "Eu", "allowed_in": "infrared", "gruneisen_parameter": 1.67, "slope_cm-1_per_GPa": 2.2, "kinetic_energy_and_motion": "Ni 71%, Nb 29%"}, {"frequency_cm-1": 289, "symmetry": "A2u", "allowed_in": "infrared", "gruneisen_parameter": 1.41, "slope_cm-1_per_GPa": 2.0, "kinetic_energy_and_motion": "Si 93%"}, {"frequency_cm-1": 296, "symmetry": "A2g", "allowed_in": "neither Raman nor infrared", "gruneisen_parameter": 1.7, "slope_cm-1_per_GPa": 2.5, "kinetic_energy_and_motion": "Ni 94%"}, {"frequency_cm-1": 369, "symmetry": "Eg", "allowed_in": "Raman", "gruneisen_parameter": 1.58, "slope_cm-1_per_GPa": 2.9, "kinetic_energy_and_motion": "Si 94%"}, {"frequency_cm-1": 380, "symmetry": "Eu", "allowed_in": "infrared", "gruneisen_parameter": 1.73, "slope_cm-1_per_GPa": 3.3, "kinetic_energy_and_motion": "Si 85%"}, {"frequency_cm-1": 442, "symmetry": "A2g", "allowed_in": "neither Raman nor infrared", "gruneisen_parameter": 1.75, "slope_cm-1_per_GPa": 3.9, "kinetic_energy_and_motion": "Si 97%; stretches Si–Si"}], "bulk_modulus_GPa": 199, "percent_change_of_axes_for_1_percent_of_volume": {"a": 0.34, "c": 0.31}}, "structure": {"cell": {"a": 6.219, "c": 4.947}, "sites": [["Nb", "8m", 0.1551, 0.3364, 0], ["Ni", "2a", 0, 0, 0.25], ["Si", "2c", 0.5, 0.5, 0.25]], "relaxed_in": "r²SCAN", "starting_structure": "a calculated one from the Materials Project"}, "ground_state": {"method": "r²SCAN", "program": "dft", "energy_above_hull_meV_per_atom": 50, "magnetic_order": "none"}, "notes_on_the_results": {"notes": ["If it's really a metal, free electrons largely hide the infrared lines.", "A separate calculation of its harmonic spectrum, by frozen waves, found no imaginary mode at its own wavevectors.", "The remaining notes are on the crystal's structure and ground state.", "The crystal lies 50 meV per atom above another structure of this formula, one from our own calculations in space group P4/nbm."]}, "run_times": {"this_property": ["r²SCAN relaxation in a fixed cell, 5 runs (12 atoms, 448 k-points): from 10 s (1 step) to 14 s (3 steps) on 16 vCPUs (AMD EPYC), summing to 62 s.", "r²SCAN DFPT Γ-point phonons with their ground state, 3 runs (12 atoms, 448 k-points): 10 to 13 min each on 16 vCPUs (AMD EPYC), summing to 36 min.", "Together these used 9.9 vCPU-hours."]}}